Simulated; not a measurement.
{"formula": "Cs2MgPd3F12", "space_group": "R-3m", "property": "altermagnetism and spin splitting", "method": {"name": "r²SCAN", "program": "dft", "known_error": "Its classing of a given order agreed with a second analysis for all 137 antiferromagnets in our tests, so it is as sure as the calculated order and structure."}, "notes": ["These values belong to the calculated collinear order, which may well not be the real one, and another order would have others.", "The remaining notes are on the crystal's structure and ground state.", "Without a U, r²SCAN can turn an insulating oxide or halide with moments into a metal.", "r²SCAN can give a metal moments that are too large, or that the real one lacks, and can choose the wrong order."], "caution": "The crystal's structure or ground state is in some doubt; see the notes after the results.", "structure": {"cell": {"a": 7.657, "c": 17.861}, "sites": [["Cs", "6c", 0, 0, 0.3665], ["Mg", "3a", 0, 0, 0], ["Pd", "9d", 0.5, 0, 0.5], ["F", "18h", 0.1318, 0.8682, 0.1966], ["F", "18h", 0.1257, 0.8743, 0.941]], "relaxed_in": "r²SCAN", "starting_structure": "a calculated one from the Alexandria database"}, "values": {"is_altermagnet": false, "largest_spin_moment_within_a_sphere_μB": 0.96}, "ground_state": {"method": "r²SCAN", "program": "dft", "energy_above_hull_meV_per_atom": 31, "magnetic_order": "antiferromagnetic", "kind_of_order_is_decided_in_this_method": false}, "notes_on_the_results": {"notes": ["In the calculated order, spins are opposed in 2/3 of the Pd–Pd pairs at 3.83 Å. The real crystal's pattern can be another.", "It isn't an altermagnet, since a translation takes one spin's atoms to the other's, which makes the two spins' bands the same at every k-point. None of the orders that were searched is one.", "The remaining notes are on the crystal's structure and ground state.", "The magnetic order is undecided, since the lowest states are too close to rank with confidence.", "In its magnetic order, a distortion strains the crystal by up to 1.9% and shifts atoms by up to 0.09 Å, which is averaged out in the structure that is given."]}}